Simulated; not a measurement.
{"formula": "MgAg14Al", "space_group": "Amm2", "property": "electric field gradients and quadrupole couplings", "method": {"name": "r²SCAN", "program": "dft", "known_error": "In our tests on 74 crystals, 83 quadrupole couplings of various elements lay typically 10% from the measured ones, and within 25% four times in five, though small ones can be far off."}, "notes": ["The gradients are for atoms at rest. Vzz is the tensor's principal value of largest size. A coupling is the size of eQVzz/h, for the isotope's tabulated quadrupole moment Q (Stone, IAEA, INDC(NDS)-0833, 2021). A site's number counts its element's sites in the structure's order."], "caution": "Some of these results are doubtful; see the notes after them.", "values": {"sites": {"Mg": {"Vzz_1e21_V_per_m2": null}, "Ag1": {"Vzz_1e21_V_per_m2": null}, "Ag2": {"Vzz_1e21_V_per_m2": null}, "Ag3": {"Vzz_1e21_V_per_m2": null}, "Ag4": {"Vzz_1e21_V_per_m2": null}, "Ag5": {"Vzz_1e21_V_per_m2": 2.87, "asymmetry": 0.7}, "Ag6": {"Vzz_1e21_V_per_m2": null}, "Ag7": {"Vzz_1e21_V_per_m2": 1.9, "asymmetry": 0.28}, "Al": {"Vzz_1e21_V_per_m2": -0.49, "asymmetry": 0.7, "Vzz_axis": "along b (towards a neighbouring Mg)", "isotope": "27Al", "quadrupole_coupling_size_MHz": 1.73, "highest_NQR_line_MHz": 0.482}}}, "structure": {"cell": {"a": 9.445, "b": 5.897, "c": 9.892}, "sites": [["Mg", "2a", 0, 0, 0], ["Ag", "2b", 0.5, 0, 0.1548], ["Ag", "2b", 0.5, 0, 0.6543], ["Ag", "4c", 0.247, 0, 0.3267], ["Ag", "4c", 0.2526, 0, 0.8264], ["Ag", "4d", 0, 0.2485, 0.7501], ["Ag", "4e", 0.5, 0.2483, 0.4056], ["Ag", "8f", 0.2458, 0.2485, 0.5751], ["Al", "2a", 0, 0, 0.5014]], "relaxed_in": "r²SCAN", "starting_structure": "a calculated one from the Alexandria database"}, "ground_state": {"method": "r²SCAN", "program": "dft", "energy_above_hull_meV_per_atom": 24, "magnetic_order": "none"}, "notes_on_the_results": {"notes": ["In 10²¹ V/m², Vzz comes out as −0.2 (asymmetry 0.18) at Mg, +0.1 (asymmetry 0.62) at Ag1, +0.9 (asymmetry 0.01) at Ag2, −0.76 (asymmetry 0.39) at Ag3, +1.23 (asymmetry 0.16) at Ag4 and +0.18 (asymmetry 0.46) at Ag6. That isn't given as a value, since it changes much with the k-points.", "At Al, a coarser mesh of k-points changes the gradient by 16%.", "By Löwdin's projections, Al's p orbital along the axis of Vzz holds 1.06 electrons, and the two across it 0.96 each on average. These counts move charge from anions to cations, so they compare only between sites with like neighbours, and to about 0.03 electron. In our tests an imbalance of under 0.2 electron followed the gradient poorly.", "At Ag5 and Ag7, a coarser mesh of k-points may change the gradient by up to a quarter, or by 0.04 × 10²¹ V/m² where it is small."]}, "run_times": {"this_property": ["r²SCAN single point with electric field gradients, 2 runs (16 atoms): 34 s (336 k-points) and 57 s (847 k-points) on 16 vCPUs (Intel Xeon).", "r²SCAN single point (16 atoms, 864 k-points): 34 s on 16 vCPUs (AMD EPYC).", "Together these used 33 vCPU-minutes."]}}